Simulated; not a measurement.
{"formula": "Pd13Te2", "space_group": "P-1", "property": "plasma frequency and Fermi velocity", "method": {"name": "r²SCAN", "program": "The DFT code and BoltzTraP2 26.3.1", "known_error": "In our tests on 28 metals, its plasma frequencies missed the measured ones by 13% in the median and were mostly too high, most of all in the magnets Fe and FeSn, at 1.7 and 2.6 times the measured."}, "notes": ["BoltzTraP2 interpolated the bands from 3466 irreducible k-points. The sums over the Fermi surface are at 300 K, without spin–orbit coupling. The plasma frequency is Drude's, unscreened. All electrons are taken to have one mean free path λ, which isn't calculated. Correlations that make electrons heavier are left out."], "structure": {"cell": {"a": 6.242, "b": 6.271, "c": 6.944, "alpha": 68.3, "beta": 70.37, "gamma": 84.01}, "sites": [["Pd", "1a", 0, 0, 0], ["Pd", "2i", 0.0667, 0.7405, 0.3961], ["Pd", "2i", 0.195, 0.2077, 0.1926], ["Pd", "2i", 0.267, 0.9343, 0.5961], ["Pd", "2i", 0.3331, 0.6678, 0.9961], ["Pd", "2i", 0.3992, 0.396, 0.391], ["Pd", "2i", 0.4693, 0.1277, 0.8009], ["Te", "2i", 0.1642, 0.4625, 0.7614]], "relaxed_in": "r²SCAN", "starting_structure": "a calculated one from the Alexandria database"}, "values": {"plasma_frequency_eV": 3.14, "rms_fermi_velocity_1e5_m_per_s": 3.04, "resistivity_times_mean_free_path_1e-16_ohm_m2": 16.3, "lowest_plasma_frequency_eV": 2.79, "highest_plasma_frequency_eV": 3.39, "resistivity_times_mean_free_path_along_best_axis_1e-16_ohm_m2": 14.6, "resistivity_times_mean_free_path_along_worst_axis_1e-16_ohm_m2": 20.1}, "ground_state": {"method": "r²SCAN", "program": "dft", "energy_above_hull_meV_per_atom": 19, "magnetic_order": "none"}, "notes_on_the_results": {"notes": ["The plasma frequency is 3.39 eV at 15° from c, 3.21 at 10° from [1−10] and 2.79 at 9° from [11−1], with a root mean square of 3.14. On their own k-mesh, these sums have 0.65 states per eV and atom at the Fermi level.", "The resistivity times λ is 14.6 × 10⁻¹⁶ Ω m² at 12° from [101], 15.1 at 23° from b and 20.1 at 12° from [11−1], with a harmonic mean of 16.3."]}, "run_times": {"this_property": ["r²SCAN single point with band energies, 13 runs (15 atoms, 210 k-points): from 33 s (bands at 170 k-points) to 54 s (bands at 577 k-points) on 16 vCPUs (AMD EPYC), summing to 9.8 min.", "BoltzTraP2, band interpolation and Boltzmann transport, 3 runs (15 atoms, 10 bands): from 4 s (170 irreducible k-points) to 7 s (1,238 irreducible k-points) on 4 vCPUs (Intel Xeon), summing to 15 s.", "BoltzTraP2, band interpolation and Boltzmann transport (15 atoms, 10 bands, 3,466 irreducible k-points): 26 s on 32 vCPUs (AMD EPYC).", "Together these used 2.9 vCPU-hours."]}}